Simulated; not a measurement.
{"material": "amorphous Hf₅₇La₄₃ oxide", "family": "amorphous high-κ oxides", "design": {"base": "Hf", "second": "La", "second_percent": 43, "third": null, "third_percent": 0, "fourth": null, "fourth_percent": 0, "nitrogen": 0}, "nominal_atomic_percent": {"Hf": 20.47, "La": 15.44, "O": 64.09}, "method": "One cell of this glass, which learned potentials quenched from the melt and DFT then relaxed. One cell's values scatter about the glass's. Springs kept the hot anions from pairing. So fast a quench leaves more disorder than a real glass has, and the composition may really crystallise or unmix. VASP then calculated the cells in r²SCAN+rVV10 at one k-point, without spin. A cell counts as relaxed if no force is over 0.15 eV/Å. A learned potential proposes how the ions follow a strain or a field, and directions in which it slides are pinned. That can leave one cell's modulus a fifth too high. The moduli are Voigt's averages, an upper bound. Neighbours are counted within 1.32 times the cation's usual distance to its three nearest anions, and their means are over the cations. The mean bond length averages each kind of bond's median. The formation energy is from the elements' crystals and molecules, whose runs had their own cutoff and k-meshes, with no correction. The electrons' responses are plain r²SCAN's. The spectrum is of independent electrons on a finer mesh, with the empty bands raised by HSE06's shift. Tauc's line is fitted where α is 30,000 to 200,000 per cm, and no gap is given where it ends well below the cells' lowest transitions. The index is at 633 nm, from ε∞ in a finite field, with that spectrum's dispersion.", "check_against_measurements": {"summary": "Against measurements on dense films and bulk glasses of oxides and oxynitrides, this method's mean error, and its root-mean-square error in a change, were: density 1% low and 5% (45 cases); Young's modulus 18% low and 21% (29 cases); index 1% high and 3% (34 cases); dielectric constant κ 3% low and 37% (76 cases); Tauc gap 13% low and 23% (31 cases, and 1 with no value). Over amorphous materials of all sorts, they were 1% high and 2% for 50 bond lengths, and 1% high and 13% for 53 coordination numbers. No formation energy or thermal conductivity was compared.", "properties": {"density": {"bar": "met", "least_change_taken_as_resolved": "12%"}, "Young's modulus": {"bar": "missed, with an error in a change of 21% (23% among films), against a bar of 11% and 64% for predicting no change", "least_change_taken_as_resolved": "26%"}, "refractive index": {"bar": "missed, with an error in a change of 4.1% among films, against a bar of 3.5% and 19% for predicting no change", "least_change_taken_as_resolved": "7%"}, "dielectric constant κ": {"bar": "missed, with an error in a change of 37% (45% among films), against a bar of 15% and 90% for predicting no change", "least_change_taken_as_resolved": "57%"}, "Tauc gap": {"bar": "missed, with an error in a change of 23%, against a bar of 9% and 39% for predicting no change", "least_change_taken_as_resolved": "26%"}, "mean bond length": {"bar": "missed, with an error in a change of 2.7% among films, against a bar of 2% and 22% for predicting no change", "least_change_taken_as_resolved": "4%"}, "mean coordination number": {"bar": "missed, with an error in a change of 13% (15% among films), against a bar of 10% and 69% for predicting no change", "least_change_taken_as_resolved": "17%"}}}, "known_limit": "In the comparison with measurements, five of nine films with much La or Zr had a calculated κ of 1.6 to 1.8 times the measured one, though two of LaLuO₃ had a third too little. So a rise in κ that comes from adding either may not be real.", "atoms_in_the_cell": {"Hf": 21, "La": 16, "O": 66}, "density_g_per_cm3": 7.811, "youngs_modulus_gpa": 98.188, "mean_coordination": 6.514, "mean_bond_length_angstrom": 2.303, "formation_energy_ev_per_atom": -3.745, "static_dielectric_constant": 23.33, "refractive_index": 2.059, "tauc_gap_ev": 5.26, "bulk_modulus_gpa": 98.871, "shear_modulus_gpa": 36.789, "electronic_dielectric_constant": 4.117, "hse06_gap_between_levels_at_gamma_ev": 4.924, "failures": [], "structure_from_the_learned_potential": {"cubic_cell_side_angstrom": 11.456, "positions_angstrom": {"Hf": [[4.708, 0.973, 10.445], [7.966, 10.149, 6.121], [9.574, 9.185, 9.041], [6.422, 4.952, 2.766], [9.149, 11.331, 3.352], [0.242, 7.218, 7.501], [9.71, 4.624, 9.945], [4.37, 11.145, 6.64], [10.396, 10.66, 0.311], [1.545, 1.71, 7.464], [6.393, 4.384, 8.61], [10.418, 5.082, 1.794], [3.478, 0.462, 1.877], [3.188, 4.895, 8.469], [0.638, 2.321, 3.654], [10.59, 1.383, 9.351], [5.311, 6.035, 5.951], [6.996, 10.191, 0.722], [0.9, 8.984, 2.18], [8.535, 6.773, 7.183], [6.424, 1.334, 4.283]], "La": [[5.522, 8.126, 8.824], [3.979, 8.711, 0.767], [5.826, 8.761, 3.765], [4.714, 4.349, 0.167], [1.775, 10.099, 9.435], [8.159, 2.17, 0.621], [3.735, 3.231, 5.023], [8.825, 3.368, 5.258], [7.868, 7.063, 0.316], [7.133, 1.165, 8.097], [1.271, 2.73, 0.006], [10.045, 7.564, 4.376], [2.648, 8.063, 5.371], [0.292, 10.785, 5.677], [2.449, 5.781, 2.944], [1.088, 6.653, 10.809]], "O": [[1.678, 1.502, 2.165], [6.223, 6.364, 4.234], [3.266, 8.395, 10.006], [6.676, 6.154, 7.54], [2.596, 4.397, 10.279], [11.214, 3.338, 9.526], [9.845, 3.718, 0.399], [5.328, 10.492, 1.817], [4.363, 4.539, 2.652], [0.606, 9.544, 0.207], [2.389, 11.368, 7.212], [6.13, 8.786, 11.026], [10.587, 3.718, 3.315], [4.629, 1.318, 3.319], [2.033, 7.493, 1.228], [6.513, 3.487, 1.323], [7.666, 3.426, 7.433], [3.734, 2.092, 0.443], [4.042, 9.973, 5.123], [8.609, 11.369, 1.332], [5.899, 6.214, 1.181], [1.24, 8.975, 7.166], [8.742, 10.695, 7.908], [1.554, 1.528, 5.318], [11.115, 7.015, 2.423], [3.505, 11.055, 11.344], [7.538, 8.742, 2.023], [7.715, 4.923, 10.081], [1.828, 6.296, 8.365], [6.531, 3.456, 4.409], [10.789, 1.146, 0.014], [9.937, 8.315, 7.08], [9.62, 10.032, 4.889], [11.344, 8.181, 9.378], [1.422, 1.231, 9.436], [3.49, 5.673, 5.229], [5.137, 1.369, 6.004], [0.42, 6.729, 5.601], [8.906, 9.465, 11.003], [8.119, 1.673, 3.193], [8.452, 5.563, 2.287], [7.661, 8.201, 5.796], [7.192, 10.789, 4.174], [6.515, 0.442, 10.995], [4.593, 7.673, 6.727], [4.861, 5.677, 9.462], [7.87, 1.056, 5.897], [0.759, 9.047, 4.206], [11.052, 1.309, 7.352], [10.793, 10.796, 9.625], [6.153, 10.272, 7.068], [10.632, 10.189, 2.301], [10.075, 5.849, 8.283], [0.945, 4.801, 1.139], [9.024, 5.672, 5.585], [3.795, 7.81, 3.241], [4.853, 4.382, 7.133], [4.602, 0.13, 8.693], [10.196, 6.12, 11.211], [5.516, 2.805, 9.633], [2.477, 10.215, 2.249], [10.613, 0.972, 4.16], [8.742, 2.008, 9.637], [2.464, 3.417, 7.315], [8.006, 7.9, 8.966], [1.828, 3.833, 3.993]]}}, "structure_relaxed_by_dft": {"cubic_cell_side_angstrom": 11.431, "positions_angstrom": {"Hf": [[4.705, 0.964, 10.42], [7.941, 10.142, 6.12], [9.549, 9.166, 9.027], [6.402, 4.961, 2.757], [9.126, 11.288, 3.344], [0.216, 7.183, 7.491], [9.647, 4.538, 9.895], [4.356, 11.123, 6.635], [10.385, 10.635, 0.309], [1.538, 1.706, 7.44], [6.372, 4.381, 8.59], [10.391, 5.06, 1.776], [3.476, 0.451, 1.876], [3.181, 4.887, 8.449], [0.645, 2.299, 3.648], [10.587, 1.391, 9.33], [5.308, 6.035, 5.94], [7.001, 10.172, 0.714], [0.906, 8.953, 2.17], [8.506, 6.761, 7.168], [6.403, 1.334, 4.279]], "La": [[5.5, 8.132, 8.803], [3.976, 8.682, 0.756], [5.8, 8.751, 3.762], [4.713, 4.348, 0.167], [1.786, 10.071, 9.418], [8.149, 2.165, 0.631], [3.74, 3.23, 5.021], [8.823, 3.346, 5.228], [7.86, 7.04, 0.28], [7.124, 1.173, 8.092], [1.28, 2.713, 0.011], [9.996, 7.547, 4.348], [2.636, 8.046, 5.384], [0.282, 10.744, 5.687], [2.416, 5.767, 2.949], [1.065, 6.603, 10.777]], "O": [[1.667, 1.479, 2.156], [6.205, 6.373, 4.217], [3.301, 8.387, 9.948], [6.651, 6.15, 7.528], [2.587, 4.402, 10.267], [11.236, 3.343, 9.492], [9.835, 3.691, 0.391], [5.329, 10.49, 1.81], [4.346, 4.542, 2.648], [0.634, 9.537, 0.203], [2.375, 11.338, 7.197], [6.128, 8.771, 11.005], [10.566, 3.699, 3.304], [4.609, 1.321, 3.333], [2.041, 7.459, 1.195], [6.511, 3.492, 1.323], [7.658, 3.44, 7.411], [3.738, 2.079, 0.446], [4.042, 9.968, 5.105], [8.605, 11.353, 1.326], [5.868, 6.22, 1.171], [1.217, 8.957, 7.161], [8.722, 10.694, 7.91], [1.545, 1.524, 5.312], [11.104, 6.99, 2.403], [3.503, 11.023, 11.324], [7.543, 8.743, 2.035], [7.66, 4.925, 10.085], [1.818, 6.277, 8.332], [6.502, 3.465, 4.397], [10.756, 1.147, 0.009], [9.904, 8.305, 7.07], [9.592, 9.998, 4.885], [11.306, 8.147, 9.365], [1.4, 1.21, 9.419], [3.477, 5.673, 5.244], [5.149, 1.371, 6.017], [0.419, 6.719, 5.587], [8.887, 9.444, 10.988], [8.097, 1.667, 3.188], [8.433, 5.558, 2.289], [7.632, 8.187, 5.793], [7.164, 10.775, 4.18], [6.541, 0.44, 10.93], [4.598, 7.687, 6.692], [4.845, 5.666, 9.439], [7.862, 1.037, 5.894], [0.76, 9.031, 4.191], [11.013, 1.324, 7.327], [10.761, 10.77, 9.603], [6.14, 10.252, 7.073], [10.6, 10.13, 2.296], [10.044, 5.808, 8.258], [0.939, 4.772, 1.139], [8.998, 5.663, 5.564], [3.749, 7.794, 3.251], [4.85, 4.376, 7.108], [4.57, 0.087, 8.688], [10.147, 6.067, 11.168], [5.488, 2.782, 9.58], [2.486, 10.179, 2.242], [10.579, 0.966, 4.138], [8.77, 2.162, 9.613], [2.488, 3.393, 7.308], [7.996, 7.863, 8.97], [1.829, 3.816, 3.99]]}}, "run_times": ["melt and quench on the learned potential PET-MAD-S 1.6 (with VASP's single points, to correct its pressure), 6 runs (103 atoms): 5,927 to 9,101 s each on 4 vCPUs (AMD EPYC).", "r²SCAN+rVV10 relaxation in VASP, 6 runs (103 atoms): 702 to 1,527 s each on 16 vCPUs (AMD EPYC, Intel Xeon).", "r²SCAN response to a field in VASP, 4 runs (103 atoms): 1,596 to 3,797 s each on 16 vCPUs (AMD EPYC, Intel Xeon).", "r²SCAN+rVV10 force constants in VASP, 4 runs (103 atoms): 1,064 to 2,229 s each on 16 vCPUs (AMD EPYC, Intel Xeon).", "r²SCAN+rVV10 elastic constants in VASP, 6 runs (103 atoms): 1,659 to 4,938 s each on 16 vCPUs (AMD EPYC, Intel Xeon).", "HSE06 levels in VASP, 4 runs (103 atoms): 371 to 652 s each on 16 vCPUs (AMD EPYC).", "r²SCAN optical spectrum in VASP, 4 runs (103 atoms): 1,037 to 1,834 s each on 16 vCPUs (AMD EPYC)."]}